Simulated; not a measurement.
{"formula": "Mg2Sn", "space_group": "Fm-3m", "property": "relaxed structure and ground state", "method": {"name": "LAK", "program": "VASP 6.6.1", "in_general": "The crystal is relaxed with density functional theory in VASP, a plane-wave PAW code, using LAK, a meta-GGA functional, with spin. DFT starts from a learned potential's guess (PET-MAD or PET-OMat) where that lies near the starting structure, and from the starting structure too where the guess goes far. A few collinear magnetic orders are tried wherever a moment survives, and the relaxation keeps the starting symmetry unless such an order lowers it. All this is at 0 K, for perfectly ordered crystals, without zero-point energy, spin–orbit coupling, a Hubbard U or long-range dispersion forces. VASP gives the energies, forces and stresses, and our own optimiser moves the atoms and the cell, with the stress corrected for the finite cutoff."}, "values": {"volume_Å3_per_atom": 26.47, "density_g_per_cm3": 3.5, "formation_energy_eV_per_atom": -0.108, "band_gap_eV": 0.0, "magnetic_order": "none"}, "structure": {"cell": {"a": 6.823}, "sites": [["Mg", "8c", 0.25, 0.25, 0.25], ["Sn", "4a", 0, 0, 0]], "relaxed_in": "LAK", "starting_structure": "a measured one from the Crystallography Open Database", "before_relaxation": {"space_group": "Fm-3m", "cell": {"a": 6.759}, "sites": [["Mg", "8c", 0.25, 0.25, 0.25], ["Sn", "4a", 0, 0, 0]]}}, "measured": ["Measured at an unlisted temperature: a = 6.759 Å (Brauer and Tiesler, Zeitschrift für anorganische und allgemeine Chemie 262, 319, 1950; COD 1537878). The relaxed volume is 2.9% larger."], "notes_on_the_results": {"notes": ["Relaxed Mg₂Sn: space group Fm-3m, 3 atoms in the primitive cell, 26.47 Å³ per atom, 3.50 g/cm³", "Neighbours: Mg has 4 Sn at 2.95 Å and 6 Mg at 3.41 Å. Sn has 8 Mg at 2.95 Å [cube].", "Formation energy: −0.108 eV per atom, from hcp Mg (space group P6_3/mmc) and grey Sn (space group Fd-3m).", "Magnetism: no moments survive from a start with parallel spins.", "Band gap (LAK): none, as the valence and conduction bands overlap, by at least 0.11 eV. The density of states at the Fermi level, averaged over about 0.1 eV, is 0.05 per eV per atom."]}, "run_times": {"this_calculation": ["VASP, LAK single point (3 atoms, 4×4×4 k-mesh, spin-polarised, light settings): 40 s on 4 vCPUs (AMD EPYC).", "The learned potential PET-OMat, finite-difference Hessian to precondition DFT's relaxation, 2 runs (3 atoms): 11 to 12 s each on 4 vCPUs (AMD EPYC).", "VASP, LAK relaxation, 2 runs (3 atoms, 3 steps): 2.0 min (7×7×7 k-mesh) and 3.3 min (11×11×11 k-mesh) on 4 vCPUs (AMD EPYC).", "VASP, LAK single point with band energies (3 atoms, 8×8×8 k-mesh, bands at 259 k-points): 4.2 min on 4 vCPUs (AMD EPYC).", "Together these used 42 vCPU-minutes."]}}